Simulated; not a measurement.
{"formula": "Ba2Ag6ZnSn", "space_group": "R-3m", "property": "optical response and colour of a metal", "method": {"name": "r²SCAN", "program": "dft", "known_error": "In our tests on 21 metals, its reflectance near 633 nm missed the measured one by 4 percentage points in the median, but by 19 to 28 in copper, TiN and AuAl₂, and in an earlier test by 38 in VN."}, "notes": ["The spectrum is that of independent particles, without local fields or spin–orbit coupling. The free electrons' damping isn't calculated, but taken as 0.1 eV. The transitions between bands are smeared by 0.1 eV, and their lifetimes, which would smooth peaks and dips, are left out.", "A reflectance is a flat surface's at normal incidence, and the colour is that of its mirror reflection in daylight. They and ε are means over polarisations. The film is free-standing and has that mean ε, and the sunlight is AM1.5G. The sphere is far smaller than the wavelength, and a value for a range is a mean over photon energy.", "r²SCAN puts the filled d bands of Ag too high, so any transitions from them begin too low, in a true metal by some tenths of an eV.", "The lowest plasmon is taken as the first energy at which ε₁ rises through zero with an ε₂ under 2, or under 5 if that zero is sharp. The strongest peak of energy loss can lie far higher. Over 8 eV ε₁ often grazes zero, so the plasmon can be many eV wide, and another zero could have counted. Its energy hasn't been tested against measurement."], "values": {"unscreened_plasma_energy_of_free_electrons_eV": 3.14, "least_unscreened_plasma_energy_over_polarisations_eV": 3.05, "polarisation_of_plasmon_and_onset": "none, as they are those of the mean ε", "lowest_plasmon_eV": 8.09, "interband_onset_eV": null, "reflectance_percent": {"450 nm": 55, "550 nm": 58, "633 nm": 58, "650 nm": 60}, "permittivity_at_633_nm": {"ε1": -6.0, "ε2": 13}, "interband_ε2": {"0.5 eV": 80, "0.75 eV": 38, "1 eV": 31, "1.25 eV": 26, "1.5 eV": 23, "2 eV": 13, "3 eV": 6.5, "5 eV": 3.8}, "plasmonic_quality_−ε1/ε2_at_633_nm": 0.45, "colour_CIELAB": {"L*": 80, "a*": -1, "b*": 3, "C*": 3}, "sunlight_absorbed_by_an_opaque_piece_percent": 39, "daylight_through_a_10_nm_film_percent": 33, "width_of_hyperbolic_range_eV": 0.0, "absorption_of_a_small_sphere_in_water_um2_per_um3": {"400 to 700 nm": 28, "700 to 1350 nm": 5.8}, "mean_interband_ε2_from_800_to_2500_nm": 36}, "structure": {"cell": {"a": 6.94, "c": 18.685}, "sites": [["Ba", "6c", 0, 0, 0.2121], ["Ag", "18h", 0.1369, 0.8631, 0.6207], ["Zn", "3a", 0, 0, 0], ["Sn", "3b", 0, 0, 0.5]], "relaxed_in": "r²SCAN", "starting_structure": "a calculated one from the Alexandria database"}, "ground_state": {"method": "r²SCAN", "program": "dft", "energy_above_hull_meV_per_atom": 81, "magnetic_order": "none"}, "notes_on_the_results": {"notes": ["The free electrons' plasma energy is 3.14 eV (3.1 across c and 3.3 along c). With the transitions between bands, the lowest plasmon lies at 8.09 eV, where the mean ε₁ rises through zero and ε₂, with the free electrons' part, is 1.7. By axis, the lowest plasmons are: 7.74 eV across c and none under 8 eV (a zero at 4.92 eV is too damped) along c.", "The mean ε₂ of the transitions between bands is already over 1 at 0.3 eV, the lowest energy that is looked at, so no onset is given. A clear window, in which it stays under 1 just above the plasmon, is looked for only where the plasmon lies under 5 eV.", "At 633 nm, depending on the polarisation, it reflects 55% across c and 64% along c, a contrast of 8 points by the unrounded values.", "The absorption of a small sphere of it in water has no strong, clear peak between 0.5 and 5 eV, but rises to 84 μm² per μm³ by 5 eV. The sphere's plasmon needs ε₁ near −3.5 and a small ε₂.", "From 4.93 eV to 5.24 eV, ε₁ is negative for one polarisation and positive for another, and that is the widest of several such stretches. But to count as hyperbolic it has to be larger in size than ε₂ in both, and no such range is 0.05 eV wide. Within that stretch it comes nearest at 5.08 eV, where ε is −0.70 + 3.8i across c and 0.24 + 4.0i along c."]}, "run_times": {"this_property": ["r²SCAN single point with independent-particle optics (10 atoms, 320 k-points, 165 bands, k·p interpolation between the k-points): 3.1 min on 4 vCPUs (Intel Xeon)."]}}